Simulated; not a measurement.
{"formula": "Hf2FeNi9", "space_group": "P4/mmm", "property": "orbital make-up of the electronic states", "method": {"name": "r²SCAN, with Löwdin's projections of the states", "program": "our DFT code", "known_error": "In our tests on 61 crystals, our DFT code and VASP agreed within 0.05 eV on a centre and 1 point on a share nine times in ten, but another choice of orbitals often changes a share by 10 to 60% of itself, and typically moves a centre by 0.1 eV, or by 0.3 for an early metal's d and 0.7 for a metal's p."}, "notes": ["Our DFT code projects the states on free atoms' orbitals, made orthogonal by Löwdin's method, and our own script averages over energy, so counts and shares are approximate.", "A shell's centre is the mean energy of the middle 80% of its filled states, over all its element's atoms, and its marks are the means around their 10% and 90% points. Its count includes its share of the bonds, so a formally empty shell has one too.", "Energies are from the Fermi level, and states are counted down to −12 eV, or −17 for Hf 5d. A shell may have gaps between its marks, so its centre is a mean and needn't be a level. Weight in a distant band can pull a mark far out, and the centre too.", "Densities of states are of both spins, and are converged to about 5%, except beside narrow peaks and in dips. Those at the Fermi level are averaged over about 0.1 eV, so beside a steep edge they take in its tail.", "The rest of the states lies in shells that aren't named, such as most elements' outer s, or in no orbital, as between the atoms. Most metals' empty p shells aren't projected on, so their neighbours' counts and shares take in part of that weight.", "These states are calculated without spin–orbit coupling, which would split Hf 5d.", "The remaining notes are on the crystal's structure and ground state.", "r²SCAN puts the magnetic metals Cr, Fe and Co too low in energy beside many of their compounds, so one that has been made can seem unstable, most of all where that element is among its competing phases.", "r²SCAN can give a metal moments that are too large, or that the real one lacks, and can choose the wrong order."], "caution": "The crystal's structure or ground state is in some doubt; see the notes after the results.", "values": {"filled_shells": {"Hf 5d": {"electrons_per_atom": 3.3, "centre_eV": -3.39, "lower_mark_eV": -5.2, "upper_mark_eV": -1.3}, "Fe 3d": {"electrons_per_atom": 6.5, "centre_eV": -3.9, "lower_mark_eV": -5.4, "upper_mark_eV": -1.4}, "Ni 3d": {"electrons_per_atom": 8.8, "centre_eV": -2.23, "lower_mark_eV": -3.9, "upper_mark_eV": -0.9}}, "states_at_the_fermi_level_per_eV_per_atom": 0.31, "mean_states_per_eV_per_atom_in_ranges_from_the_fermi_level": {"−1.5 to 0 eV": 1.35, "−0.3 to 0 eV": 0.35, "0 to 0.3 eV": 0.21, "0 to 1.5 eV": 0.75}, "shares_at_the_fermi_level_percent": {"Ni 3d": 82, "Hf 5d": 5, "Fe 3d": 3, "the rest": 10}, "states_at_the_fermi_level_per_eV_per_atom_of_its_element": {"Hf 5d": 0.093, "Fe 3d": 0.11, "Ni 3d": 0.34}}, "structure": {"cell": {"a": 3.648, "c": 10.847}, "sites": [["Hf", "2g", 0, 0, 0.3266], ["Fe", "1a", 0, 0, 0], ["Ni", "1c", 0.5, 0.5, 0], ["Ni", "2e", 0, 0.5, 0.5], ["Ni", "2h", 0.5, 0.5, 0.3287], ["Ni", "4i", 0, 0.5, 0.1537]], "relaxed_in": "r²SCAN", "starting_structure": "a calculated one from the Alexandria database"}, "ground_state": {"method": "r²SCAN", "program": "our DFT code", "energy_above_hull_meV_per_atom": 40, "magnetic_order": "ferromagnetic", "kind_of_order_is_decided_in_this_method": false}, "notes_on_the_results": {"notes": ["Within 1.5 eV of the Fermi level the density of states, per eV and atom and averaged over about 0.1 eV, is highest (2.72) at the lower end of that range. Within 1.5 eV of the Fermi level it is lowest (0.097) at +0.30 eV.", "The remaining notes are on the crystal's structure and ground state.", "The magnetic order is undecided, since the lowest states are too close to rank with confidence."]}, "run_times": {"this_property": ["Our DFT code, r²SCAN single point with density of states (12 atoms, 400 k-points, 1,944-point k-mesh for the density of states, spin-polarised): 76 s on 16 vCPUs (AMD EPYC)."]}}